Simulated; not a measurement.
{"formula": "YFeO3", "space_group": "Pnma", "property": "dielectric response", "method": {"name": "r²SCAN+U (U = 2.5 eV on Fe) finite displacements for the vibrations and the Born charges, by forces and Berry phases, and HSE06 perturbation theory for the electronic permittivity, at 0 K, in its magnetic order", "program": "dft", "known_error": "In our tests of this method on magnetic insulators in which HSE06 gave a value, most of them with a U, the electronic permittivity was typically 5% from the measured one (12 crystals, whose mean errors reached 10%), and the static one typically 7% (15, many measured at room temperature, whose mean errors reached 21%)."}, "notes": ["Perturbation theory here doesn't take r²SCAN with spin, so the electronic permittivity is HSE06's, on the same structure.", "The indices and the reflectance, at normal incidence, hold well below the gap and above the vibrations, and the polarisability is by Clausius and Mossotti's relation. A single permittivity is a mean over directions, and the single index and the reflectance follow from the mean electronic permittivity. The principal indices are listed lowest first, and the birefringence is their spread.", "Tensors have x along a and y in the plane of a and b, and a Born tensor is that of the atom at its site's listed position, with a row for each direction of the field. An element's sites are numbered in the structure's order.", "The listed frequencies are harmonic, at Γ and transverse, with each degenerate set given once. Stability away from Γ wasn't calculated.", "The remaining notes are on the crystal's structure and ground state.", "In our tests on oxides, the gap in r²SCAN with a U missed measured ones by 0.5 eV on average, and was about as often too wide as too narrow.", "r²SCAN+U can choose the wrong magnetic order, or give one to a crystal that really has none."], "structure": {"cell": {"a": 5.602, "b": 7.628, "c": 5.286}, "sites": [["Y", "4c", 0.0687, 0.25, 0.4811], ["Fe", "4a", 0, 0, 0], ["O", "4c", 0.459, 0.25, 0.6128], ["O", "8d", 0.1958, 0.558, 0.6929]], "relaxed_in": "r²SCAN+U (U = 2.5 eV on Fe)", "starting_structure": "a measured one from the Crystallography Open Database"}, "values": {"static_permittivity": 24.2, "electronic_permittivity": 4.96, "ionic_permittivity": 19.3, "refractive_index": 2.23, "principal_refractive_indices": [2.2, 2.227, 2.251], "birefringence": 0.051, "reflectance_below_the_gap": 0.144, "electronic_polarisability_Å3_per_formula_unit": 7.67, "static_permittivity_tensor": [[22.3, 0, 0], [0, 25.9, 0], [0, 0, 24.5]], "electronic_permittivity_tensor": [[5.07, 0, 0], [0, 4.84, 0], [0, 0, 4.96]], "born_charges_e": [{"site": "Y", "mean": 3.83, "tensor": [[3.94, 0, 0.19], [0, 3.6, 0], [0.24, 0, 3.95]]}, {"site": "Fe", "mean": 3.95, "tensor": [[4.06, -0.11, -0.05], [-0.14, 3.9, -0.14], [0.26, 0.26, 3.89]]}, {"site": "O1", "mean": -2.61, "tensor": [[-2.12, 0, -0.41], [0, -3.18, 0], [-0.28, 0, -2.52]]}, {"site": "O2", "mean": -2.59, "tensor": [[-2.94, 0.17, 0.48], [0.19, -2.16, -0.03], [0.48, -0.07, -2.66]]}], "infrared_active_frequencies_cm-1": [127, 141, 162, 174, 197, 217, 241, 258, 267, 290, 308, 314, 318, 340, 353, 354, 367, 408, 433, 493, 510, 524, 528, 539, 553], "permittivity_that_each_adds": [0.06, 0.13, 2.63, 0.94, 2.05, 0.01, 2.05, 2.35, 1.48, 0.63, 0.4, 0.16, 2.68, 0.12, 1.58, 0.02, 0.42, 0.72, 0.4, 0.02, 0.02, 0.14, 0.2, 0.01, 0.09], "other_optical_frequencies_cm-1": [98, 146, 150, 158, 171, 174, 175, 205, 214, 241, 262, 273, 310, 313, 323, 337, 358, 359, 361, 417, 423, 425, 426, 467, 485, 490, 492, 524, 540, 609, 626, 649], "highest_polar_longitudinal_frequency_cm-1": 673}, "measured": ["Measured: size of the birefringence 0.034 (single crystal, n_a - n_b, light along c, wavelengths 1100-1800 nm; later compensator data somewhat smaller, polarization rotation spectrum)."], "ground_state": {"method": "r²SCAN+U", "program": "dft", "energy_above_hull_meV_per_atom": 0, "magnetic_order": "antiferromagnetic"}, "notes_on_the_results": {"notes": ["Of the 19.3 that the ions add to the mean permittivity, 2.68 comes from the vibration at 318 cm⁻¹ (kinetic energy 55% Fe and 43% O), 2.63 from that at 162 cm⁻¹ (51% O, 39% Fe and 11% Y) and 2.35 from that at 258 cm⁻¹ (69% Fe and 28% O). The lowest vibration that adds 0.1 or more is at 141 cm⁻¹ (65% Y and 31% Fe), and adds 0.13. The polar vibrations' mean frequency, weighted by what each adds and taken over inverse squares, is 235 cm⁻¹.", "The lowest optical vibration's kinetic energy is 63% Y, 21% O and 16% Fe, and the highest one's 100% O.", "The structure's symmetry forbids piezoelectricity.", "For comparison, the crystal was relaxed again and calculated wholly in PBEsol, with a U of 3.5 eV on Fe. Its volume there is 1.2% smaller. That gives a mean electronic permittivity of 6.41 and a static one of 27.5, with the lowest vibration at 91 cm⁻¹. That relaxation, and any run in PBEsol with phonons or Berry phases, count in this record's times, but not in its values."]}, "run_times": {"this_property": ["r²SCAN+U finite-difference Γ-point phonons with their ground state (20 atoms, 72 k-points, spin-polarised): 9.0 min on 16 vCPUs (AMD EPYC).", "r²SCAN+U single point with Berry-phase polarisation, 18 runs (20 atoms, 120 k-points, spin-polarised): 59 s to 1.8 min each on 16 vCPUs (AMD EPYC), summing to 27 min.", "HSE06 single point (20 atoms, 24 k-points, spin-polarised): 34 s on 16 vCPUs (AMD EPYC).", "HSE06 DFPT permittivity and Born charges with their ground state (20 atoms, 24 k-points, spin-polarised): 10 min on 32 vCPUs (AMD EPYC).", "PBEsol+U single point (20 atoms, 36 k-points, spin-polarised): 11 s on 4 vCPUs (AMD EPYC).", "PBEsol+U single point (20 atoms, 180 k-points, spin-polarised): 10 s on 16 vCPUs (AMD EPYC).", "PBEsol+U relaxation (20 atoms, 36 k-points, spin-polarised, 6 steps): 14 s on 16 vCPUs (Intel Xeon).", "PBEsol+U single point with band energies, 2 runs (20 atoms, 180 k-points, spin-polarised): 10 s (bands at 5 k-points) and 18 s (bands at 102 k-points) on 16 vCPUs (AMD EPYC).", "PBEsol+U DFPT Γ-point phonons, permittivity and Born charges with their ground state (20 atoms, 72 k-points, 288-point k-mesh for the field's response in a reduced basis, spin-polarised): 21 min on 16 vCPUs (AMD EPYC).", "Together these used 21 vCPU-hours."]}}